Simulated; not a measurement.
{"material": "amorphous SiO₂/largely crystalline HfO₂ with an oxide layer of 50% La and 50% Na, at 10.9×10¹⁴ cations/cm²", "family": "thinner and thicker dipole layers between amorphous silica and largely crystalline hafnia", "design": {"dopant": "Na", "codopant": "La", "share": 50, "cations": 12}, "added_cations_1e14_per_cm2": {"La": 5.44, "Na": 5.44}, "method": "Learned potentials made this structure. NEP89 quenched the two films, and PET-MAD relaxed them, and then, with every mass set to 25 u, melted the middle of the stack at 5000 K, held it at 3200 K for 4.5 ps, cooled it to 1400 K in 9 ps and then to 100 K, and relaxed it. r²SCAN at 500 eV (PAW, Γ point, dipole correction) then relaxed it for up to 12 steps, towards 0.12 eV/Å. Atoms tagged 0 stayed where the potentials put them, and those tagged 2 moved as one body. The undoped stacks' and crystalline oxides' values were calculated beforehand in the DFT code, with the same PAW files. A threshold shift is the vacuum step of a blank, which is the same stack with a layer of HfO₂, less this stack's. The blank's layer has as many cations as this one. What HSE06 adds to the blank is taken from a blank with eight. No cell was tested for whether bonds still join the silica to the hafnia.", "check_against_measurements": "At this dose the method failed its check. With La, Al and Y, mean shifts from the blank were 0.37 V off, where predicting no shift gives 0.29, though the three came out in the measured order. From the stack with no layer, which wasn't the check's zero, they were 0.20 V off. The measured values were interpolated or scaled from other doses, and the other elements and quantities are unchecked at this one. Measured with La alone, in other stacks: −55 mV for each 10¹⁴/cm² (Suarez-Segovia et al., IEEE Electron Device Letters), and −0.35 V from a cap of unknown dose (Sato et al., VLSI Symposium 2008). No measured shift was compared for Na.", "limits": "There is no silicon channel, gate metal or fixed charge, and the layer was put at the interface by hand. The potentials have no explicit long-range electrostatics. PET-MAD's energies favour large dipoles more than r²SCAN's do, so it probably exaggerates differences between layers. The slab's free faces can set its gap. The melt's height is fixed by an assumed volume for each oxide, which the added thickness mostly repeats.", "note": "This is one small glass. Its step scatters from glass to glass by 0.6 to 1.2 V, depending on the layer, so only the mean of many is a prediction. A state's shares are as the DFT code divides it among the atoms, and another division would give other shares.", "zero_of_the_shifts": "The blank only adds HfO₂ to HfO₂, which should shift nothing, yet its vacuum step lies 0.41 ± 0.05 V from that of the stack with no layer, for an unknown cause. So the zero of these shifts is unsure by about that much, and those from the blank were mostly more negative than the measured ones.", "threshold_shift_of_all_cells_V": {"mean": -1.613, "standard_error": 0.081, "cells": 126, "mean_from_the_stack_with_no_layer": -1.198}, "r2SCAN": {"vacuum_step_hafnia_less_silica_eV": 0.116, "slab_gap_eV": 3.82, "highest_filled_state_shares": {"Si": 0.0, "O": 0.95, "Hf": 0.05, "La": 0.0, "Na": 0.0}, "lowest_empty_state_shares": {"Si": 0.1, "O": 0.5, "Hf": 0.01, "La": 0.34, "Na": 0.06}, "threshold_shift_V": -1.632, "largest_force_left_eV_per_angstrom": 0.085, "dopants": {"La": {"effective_coordination_number": 4.51, "oxygen_bond_angstrom": 2.366, "share_of_its_oxygens_on_Si": 0.72, "share_of_its_oxygens_on_Hf": 0.24}, "Na": {"effective_coordination_number": 4.06, "oxygen_bond_angstrom": 2.368, "share_of_its_oxygens_on_Si": 0.58, "share_of_its_oxygens_on_Hf": 0.42}}, "Si_O_Si_bridges": 40, "oxygens_on_one_Si": 16, "O_O_bonds": 0}, "structure_from_the_learned_potentials": {"cell_angstrom": [10.5, 10.5, 30.0], "elements": "Si Si O O O Si O Si Si O O Si O O Si O O O O O O Si O O Si Si Si Si O O O Si O O O O Si O Si O O O O O Si O O O Si O O Si O Si O O Si O O O Si O Si O O O O O Si O Si O Hf O Hf O O O O O O O O O Hf Hf Hf Hf O O O O O O O Hf Hf Hf O O O O O Hf Hf O O O O Hf O Hf O O O Hf O Hf Hf O Hf O O Hf O O O O Hf Hf Hf O Hf O O O O O Hf O Hf O O O O O La Na O Na O La La O O Na O O Na La O Na O Na O La O La", "tags": "110100111011100001001011010000100110001000000011011111000101111100111011111111111121212121222112112221222221222212122122121212212121112121111222111111111111111111111111", "positions_angstrom": [[7.934, 9.108, 16.2], [5.755, 7.524, 9.522], [6.332, 1.3, 5.235], [0.894, 9.789, 12.546], [5.314, 8.679, 8.443], [4.929, 1.329, 6.089], [4.16, 1.273, 12.306], [7.103, 3.706, 13.799], [10.063, 10.376, 11.873], [9.841, 3.925, 6.962], [4.964, 2.605, 10.194], [6.43, 6.792, 14.744], [0.45, 3.024, 11.662], [1.359, 10.039, 5.482], [8.41, 9.022, 7.429], [3.289, 8.158, 5.662], [5.456, 6.79, 6.458], [7.024, 0.231, 10.889], [3.045, 9.826, 7.675], [9.927, 9.384, 7.0], [4.525, 6.644, 10.073], [8.284, 3.799, 7.424], [10.402, 0.747, 10.529], [5.284, 6.693, 15.88], [10.483, 0.13, 6.127], [9.08, 1.227, 14.43], [7.74, 1.018, 6.01], [6.879, 6.454, 7.153], [4.402, 2.863, 6.169], [0.426, 1.409, 6.997], [7.753, 7.668, 15.32], [3.821, 6.833, 6.441], [3.861, 0.31, 5.399], [2.852, 5.045, 12.834], [8.304, 10.488, 15.258], [8.003, 7.577, 6.824], [0.567, 2.962, 7.388], [3.082, 6.84, 7.92], [0.823, 2.134, 10.414], [7.867, 2.301, 6.996], [8.279, 9.181, 9.021], [9.19, 0.723, 5.256], [6.716, 6.516, 8.772], [3.444, 5.372, 5.815], [4.472, 10.071, 8.448], [1.948, 3.514, 6.814], [8.066, 2.572, 14.587], [4.248, 10.498, 10.024], [2.856, 9.693, 6.045], [6.552, 8.22, 10.762], [5.918, 7.601, 13.469], [3.419, 5.818, 9.15], [3.019, 9.185, 14.051], [3.934, 1.527, 10.684], [8.104, 3.951, 9.016], [0.556, 2.949, 9.007], [3.469, 4.04, 6.764], [7.605, 3.873, 12.311], [7.447, 10.14, 6.791], [9.203, 8.927, 17.158], [4.509, 1.766, 13.89], [0.659, 7.963, 14.466], [1.97, 6.009, 11.889], [0.416, 5.783, 12.229], [3.98, 4.497, 8.27], [5.157, 0.792, 7.623], [2.229, 5.64, 10.238], [5.61, 3.029, 13.935], [1.654, 8.566, 13.404], [7.414, 4.981, 6.728], [7.747, 9.372, 10.527], [9.051, 9.117, 11.494], [7.605, 6.449, 20.633], [0.593, 10.305, 18.982], [7.653, 1.152, 20.698], [3.98, 5.091, 18.895], [0.59, 7.78, 19.072], [9.369, 5.366, 20.84], [7.591, 7.78, 19.099], [9.362, 7.882, 21.044], [5.771, 5.385, 20.803], [9.385, 2.59, 21.027], [2.365, 9.565, 24.756], [5.859, 7.906, 21.064], [2.363, 2.881, 23.231], [2.338, 3.894, 19.568], [5.862, 8.13, 23.236], [9.397, 9.101, 19.317], [4.113, 6.726, 22.75], [9.08, 3.344, 17.406], [9.364, 9.561, 24.761], [7.613, 9.248, 22.944], [2.362, 1.504, 24.703], [2.409, 0.103, 20.717], [2.373, 5.365, 20.925], [4.115, 0.215, 24.328], [2.359, 9.125, 19.229], [9.372, 3.853, 19.347], [2.364, 6.755, 24.706], [0.613, 9.248, 22.94], [0.616, 6.727, 22.749], [7.668, 10.4, 19.017], [0.613, 3.998, 22.938], [5.863, 2.881, 23.231], [7.614, 0.214, 24.329], [2.361, 4.313, 24.757], [7.612, 6.728, 22.75], [5.766, 2.629, 21.091], [4.112, 1.477, 22.747], [7.614, 5.464, 24.329], [0.616, 1.476, 22.745], [9.364, 2.88, 23.23], [7.58, 5.013, 19.13], [5.865, 4.309, 24.76], [9.397, 0.05, 20.842], [4.113, 5.465, 24.331], [7.615, 1.476, 22.746], [5.94, 9.138, 19.381], [0.614, 5.464, 24.328], [9.364, 6.751, 24.703], [0.634, 1.176, 20.591], [4.114, 3.999, 22.942], [0.635, 5.053, 19.033], [9.364, 8.13, 23.235], [4.242, 10.321, 18.865], [4.117, 9.251, 22.939], [9.364, 1.5, 24.699], [0.733, 2.563, 19.122], [2.365, 8.131, 23.233], [4.135, 1.199, 20.577], [0.614, 0.215, 24.327], [9.171, 0.821, 12.862], [4.097, 6.544, 20.548], [7.008, 5.21, 14.541], [5.863, 9.559, 24.765], [7.468, 2.53, 19.273], [9.364, 4.311, 24.758], [2.354, 2.613, 21.139], [5.754, 3.879, 19.398], [3.99, 2.606, 19.142], [0.589, 6.477, 20.611], [5.865, 1.499, 24.698], [7.614, 3.999, 22.941], [5.861, 6.75, 24.706], [5.88, 0.069, 20.842], [4.26, 7.842, 18.987], [7.182, 2.537, 10.506], [1.041, 6.722, 16.937], [5.121, 0.383, 14.461], [7.525, 6.074, 17.268], [1.932, 4.533, 15.988], [7.42, 1.892, 17.11], [4.119, 4.48, 16.06], [10.49, 1.583, 15.051], [6.5, 9.408, 16.904], [9.956, 4.796, 10.43], [2.341, 7.621, 12.183], [2.402, 7.893, 20.976], [0.559, 9.816, 16.139], [4.753, 9.267, 12.514], [5.855, 3.548, 17.292], [9.424, 7.17, 13.276], [2.386, 1.728, 10.369], [0.64, 2.752, 16.877], [3.254, 2.452, 14.606], [1.274, 3.713, 13.824], [2.339, 8.899, 17.194], [4.233, 9.086, 16.217]]}, "structure_after_r2SCAN": {"cell_angstrom": [10.5, 10.5, 30.0], "elements": "Si Si O O O Si O Si Si O O Si O O Si O O O O O O Si O O Si Si Si Si O O O Si O O O O Si O Si O O O O O Si O O O Si O O Si O Si O O Si O O O Si O Si O O O O O Si O Si O Hf O Hf O O O O O O O O O Hf Hf Hf Hf O O O O O O O Hf Hf Hf O O O O O Hf Hf O O O O Hf O Hf O O O Hf O Hf Hf O Hf O O Hf O O O O Hf Hf Hf O Hf O O O O O Hf O Hf O O O O O La Na O Na O La La O O Na O O Na La O Na O Na O La O La", "tags": "110100111011100001001011010000100110001000000011011111000101111100111011111111111121212121222112112221222221222212122122121212212121112121111222111111111111111111111111", "positions_angstrom": [[8.001, 9.184, 15.936], [5.755, 7.519, 9.522], [6.332, 1.3, 5.235], [0.954, 9.837, 12.483], [5.314, 8.679, 8.443], [4.929, 1.329, 6.089], [4.065, 1.391, 12.19], [7.342, 3.812, 13.516], [10.14, 10.374, 11.751], [9.841, 3.925, 6.962], [5.06, 2.592, 10.077], [6.514, 6.837, 14.537], [0.663, 2.873, 11.647], [1.359, 10.039, 5.482], [8.41, 9.022, 7.429], [3.289, 8.158, 5.662], [5.456, 6.79, 6.458], [7.025, 0.193, 10.927], [3.045, 9.826, 7.675], [9.927, 9.384, 7.0], [4.53, 6.633, 10.058], [8.284, 3.799, 7.424], [10.514, 0.674, 10.375], [5.434, 6.757, 15.733], [10.483, 0.13, 6.127], [9.166, 1.287, 14.215], [7.74, 1.018, 6.01], [6.879, 6.454, 7.153], [4.402, 2.863, 6.169], [0.426, 1.409, 6.997], [7.851, 7.727, 15.071], [3.821, 6.833, 6.441], [3.861, 0.31, 5.399], [3.022, 5.105, 12.761], [8.367, 10.544, 14.993], [8.003, 7.577, 6.824], [0.567, 2.962, 7.388], [3.082, 6.84, 7.92], [0.929, 2.064, 10.325], [7.867, 2.301, 6.996], [8.279, 9.181, 9.021], [9.19, 0.723, 5.256], [6.716, 6.516, 8.772], [3.444, 5.372, 5.815], [4.472, 10.071, 8.448], [1.948, 3.514, 6.814], [8.19, 2.654, 14.387], [4.298, 10.493, 10.016], [2.856, 9.693, 6.045], [6.59, 8.196, 10.741], [5.937, 7.644, 13.304], [3.422, 5.814, 9.146], [3.136, 9.235, 13.873], [3.982, 1.564, 10.563], [8.104, 3.951, 9.016], [0.556, 2.949, 9.007], [3.469, 4.04, 6.764], [8.072, 4.057, 12.127], [7.447, 10.14, 6.791], [9.252, 9.0, 16.91], [4.739, 1.925, 13.64], [0.797, 7.993, 14.382], [2.045, 6.004, 11.857], [0.533, 5.663, 12.299], [3.98, 4.497, 8.27], [5.157, 0.792, 7.623], [2.226, 5.616, 10.207], [5.938, 3.004, 13.211], [1.752, 8.601, 13.283], [7.414, 4.981, 6.728], [7.771, 9.35, 10.534], [9.114, 9.108, 11.445], [7.643, 6.566, 20.368], [0.614, 10.449, 18.699], [7.686, 1.273, 20.432], [4.021, 5.221, 18.586], [0.616, 7.917, 18.82], [9.394, 5.478, 20.578], [7.619, 7.921, 18.854], [9.385, 7.993, 20.77], [5.8, 5.506, 20.516], [9.411, 2.704, 20.751], [2.387, 9.684, 24.475], [5.871, 8.025, 20.79], [2.384, 3.0, 22.949], [2.358, 4.018, 19.286], [5.884, 8.248, 22.955], [9.429, 9.224, 19.063], [4.135, 6.845, 22.469], [9.149, 3.379, 17.16], [9.386, 9.68, 24.479], [7.634, 9.367, 22.662], [2.384, 1.624, 24.422], [2.431, 0.231, 20.446], [2.415, 5.489, 20.629], [4.137, 0.334, 24.046], [2.37, 9.257, 18.984], [9.401, 3.971, 19.075], [2.385, 6.874, 24.424], [0.635, 9.367, 22.659], [0.638, 6.846, 22.468], [7.698, 10.537, 18.742], [0.635, 4.117, 22.656], [5.885, 3.0, 22.949], [7.636, 0.333, 24.048], [2.383, 4.432, 24.476], [7.633, 6.847, 22.468], [5.784, 2.748, 20.81], [4.134, 1.596, 22.465], [7.635, 5.584, 24.048], [0.637, 1.595, 22.463], [9.385, 2.999, 22.949], [7.622, 5.152, 18.842], [5.886, 4.428, 24.478], [9.424, 0.164, 20.579], [4.135, 5.584, 24.05], [7.636, 1.595, 22.464], [5.97, 9.269, 19.14], [0.636, 5.583, 24.047], [9.386, 6.87, 24.422], [0.656, 1.303, 20.328], [4.135, 4.118, 22.661], [0.649, 5.19, 18.765], [9.385, 8.249, 22.953], [4.271, 10.449, 18.6], [4.138, 9.37, 22.658], [9.385, 1.619, 24.418], [0.765, 2.696, 18.879], [2.386, 8.25, 22.952], [4.155, 1.332, 20.299], [0.636, 0.334, 24.045], [9.228, 0.899, 12.642], [4.132, 6.671, 20.263], [7.082, 5.261, 14.288], [5.884, 9.678, 24.483], [7.5, 2.668, 19.026], [9.386, 4.43, 24.476], [2.39, 2.738, 20.854], [5.814, 3.989, 19.14], [4.013, 2.737, 18.854], [0.613, 6.59, 20.339], [5.886, 1.618, 24.416], [7.636, 4.118, 22.659], [5.882, 6.869, 24.424], [5.906, 0.197, 20.579], [4.32, 7.966, 18.685], [7.233, 2.553, 10.565], [0.991, 6.839, 16.673], [5.325, 0.532, 14.209], [7.477, 6.401, 17.11], [1.936, 4.527, 15.895], [7.472, 1.964, 16.87], [4.14, 4.656, 16.053], [10.59, 1.576, 14.841], [6.57, 9.477, 16.634], [9.913, 4.664, 10.644], [2.312, 7.634, 12.044], [2.444, 8.014, 20.691], [0.608, 9.886, 15.916], [4.93, 9.434, 12.409], [5.922, 3.624, 17.044], [9.566, 7.085, 13.289], [2.482, 1.722, 10.067], [0.685, 2.695, 16.694], [3.657, 2.702, 14.514], [1.471, 3.691, 13.741], [2.37, 8.999, 16.961], [4.282, 9.129, 16.054]]}, "run_times": ["melt and quench of 2 cells with the learned potential PET-MAD, 64 runs (168 atoms): 3,001 to 10,819 s each on 4 vCPUs (AMD EPYC, Intel Xeon).", "r²SCAN relaxation, 126 runs (168 atoms): 140 to 1,086 s each on 16 vCPUs (AMD EPYC, Intel Xeon).", "HSE06 single point, 4 runs (168 atoms): 629 to 934 s each on 16 vCPUs (AMD EPYC, Intel Xeon)."]}